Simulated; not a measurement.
{"step": "Ir(hfac)(CO)2* → Ir(CO)2* + hfac*", "covered_by": "Al*, 8 in the cell, or 4.4 a nm²", "abbreviations": {"hfac": "hexafluoroacetylacetonate, C5HO2F6"}, "face": "Ir(211)", "about": "Part of a network of reactions for the thermal atomic layer deposition of Ir on itself. The slab was cut from the crystal at rev-vdW-DF2's lattice (a = 3.859 Å), and is 8.5 Å thick, with its lowest 50% of atoms held. It has (111) terraces three atoms wide, between (100) steps. In rev-vdW-DF2's tests of this slab with Cl, CO and an adatom, a finer k-mesh than the energies' moved an energy of adsorption by up to 0.008 eV (0.4%), a wider cell (where the site was the same) by 0.009 eV (0.5%), and more held layers by 0.02 eV (1.2%), where the percentages are of those energies' mean size.", "method": "Plane-wave PAW DFT in our DFT code. rev-vdW-DF2 made the structures and vibrations, from starts that learned potentials proposed, and r²SCAN+rVV10, optB88-vdW and RPBE are single points on those structures. optB88-vdW is close kin to rev-vdW-DF2, so their agreement shows little. RPBE has no dispersion, so it binds large fragments too weakly, to the slab and to each other. A star marks what is adsorbed. Energies are electronic, with no zero-point energy unless they say so. PET-MAD ran with D3 dispersion. The slab is Ir120, with its lowest 60 atoms held, in a cell of 1.82 nm² by 27.5 Å, with a dipole correction. Its k-mesh is 2×2 shifted for structures and 2×2 shifted for energies, which are extrapolated from a Gaussian smearing of 0.2 eV. Each energy had a search for lower electronic states. rev-vdW-DF2's also tested for a magnet, and the other methods have spin only where it found one. In a bond or a structure the slab's atoms are marked (s) and the layer's (l), and z is from the slab's highest atom under the layer alone. Atoms count as bonded within 1.22 times the sum of their covalent radii plus 0.1 Å, and hollows of different stacking aren't told apart. Wavenumbers are with the slab held still, so by the reduced mass the stretch of a bond to one of its atoms is too low, by up to about half where that atom is much the lighter. The layer is held still too, so the stretch of a heavy atom's bond to one of its light atoms can be several times too low. The layer serves as the surface. Its atoms stay near their places in the lowest arrangement found in which all touch the slab, and none of the slab's moves by over about 1.8 Å. Each energy is taken against that layer alone. Whatever the equation names is added to the whole layer. Whether such a layer would form, or last at a process's temperature, isn't tested here. Each reactant and product is at its lowest found, in a cell of its own with the whole layer.", "the_layer_alone_in_rev-vdW-DF2": {"copies_by_their_bonds": {"Al to 5 Ir": 8}, "contacts_of_bonding_length_between_copies": {"Al–Al": 6}}, "search": "The learned potential PET-MAD began 32 scans, and refined the lowest. DFT tried 2 of its lowest paths, and a lower one may exist. Moves between sites are taken to be faster than the step.", "known_errors": ["Against 15 barriers of small molecules on Ru, Rh, Ir and NiAl, derived from measurements (three are those of functionals that match molecular beams, one of them RPBE), the mean absolute error was 0.41 eV (46% of the mean size) in rev-vdW-DF2, 0.50 (55%) in r²SCAN+rVV10, 0.35 (39%) in optB88-vdW and 0.16 (18%) in RPBE. On average rev-vdW-DF2 put the 7 from the gas 0.56 eV (77%) too low, the 5 splittings on the surface 0.29 eV (31%) too low and the 3 recombinations 0.28 eV (22%) too high. In rev-vdW-DF2, 29 differences between them of over 0.2 eV (0.87 on average) were 58% off, and 86% had the right sign. So rev-vdW-DF2 missed our pass mark (0.2 eV and 25%, with differences under 50% off and 85% right in sign). RPBE met it. Trends between faces are barely tested. No measured case had a halogen, a precursor or a large ligand, or was on Mo or a silicide.", "In all 26 whole reactions that were checked against tabulated enthalpies (of metal halides, carbonyls and RuO₄), all four methods put the way from the gaseous precursor to the film too far uphill, by a mean 1.6 to 1.9 eV a molecule (47% to 57% of the mean size). Their spread doesn't show this error, and how it's shared among the steps is unknown.", "That check is of clean faces. Among spectators only two values were checked, water's binding among O on Ru and CO's barrier to burning among O on Rh (with 0.44 of a layer, against the measured 0.5), and the mean absolute error was 0.18 eV (20% of the mean size) in rev-vdW-DF2, 0.33 (37%) in r²SCAN+rVV10, 0.18 (21%) in optB88-vdW and 0.27 (30%) in RPBE. These are too few for a pass.", "A lower arrangement may exist. A fragment that is no step's reactant has seldom had such a start.", "Of 161 random states and tops on covered faces, a search twice as long from another seed found one lower by over 0.1 eV for 29 (18%), by 1.12 eV at most, and only a higher one for 25. It found one for 1 of the 2 that had none.", "In 14 random cases with no spin in the narrower cells, VASP's r²SCAN+rVV10 gave the saddles' heights over their two ends within 0.008 eV of this program's on average (1.0% of their mean size), and 0.04 eV at worst."], "outcome": "On the lowest proposed path DFT couldn't converge this step's saddle, so the barrier is only an estimate, which may be too high or too low. The top is no stationary point: DFT relaxed it with its reacting coordinates held where PET-MAD's path was highest, and with springs on any other bond within the adsorbate that was about to part. ", "top_above_the_free_molecule_eV": {"clean": {"rev-vdW-DF2": -3.9, "r²SCAN+rVV10": -4.67, "optB88-vdW": -3.86, "RPBE": -1.57}}, "in_rev-vdW-DF2": {"apart": {"Ir(hfac)(CO)2*": "Ir to 3 Ir; C to 1 Ir; O to 2 Al (×2)"}, "at_the_top": {"bonds_to_the_slab_Å": {"Ir1–Ir(s)": [2.54, 2.72], "Ir1–Al(l)": [2.61], "C4–Ir(s)": [2.11], "O6–Al(l)": [1.92, 1.97], "O11–Al(l)": [1.88, 2.29]}, "own_bonds_Å": {"Ir1–C2": 1.84, "C2–O3": 1.17, "Ir1–C4": 1.98, "C4–O5": 1.19, "O6–C7": 1.35, "C7–C8": 1.38, "C8–C10": 1.4, "C10–O11": 1.32, "C10–C12": 1.52, "C12–F13": 1.37, "C12–F14": 1.35, "C12–F15": 1.35, "C7–C16": 1.5, "C16–F17": 1.38, "C16–F18": 1.35, "C16–F19": 1.34}, "bader_charge_e": -2.33, "bader_charges_e": {"Ir1": -0.18, "C2": 0.89, "O3": -1.12, "C4": 0.8, "O5": -1.1, "O6": -1.41, "C7": 0.58, "C8": 0.04, "C10": 0.67, "O11": -1.35, "C12": 1.76, "F13": -0.61, "F14": -0.63, "F15": -0.62, "C16": 1.73, "F17": -0.64, "F18": -0.61, "F19": -0.62}, "work_function_eV": {"the_layer_alone": 4.86, "with_it": 5.18}, "moment_of_the_cell_μB": 0.36}}, "doubts": ["Some of these results are doubtful; see the notes after them."], "notes_on_the_results": {"doubts": ["On PET-MAD 44 of 112 starts of Ir(hfac)(CO)2* broke up, so it may split as it lands. Its state is only the lowest that stayed whole."]}, "run_times": ["a search for a fragment's layers with the learned potential PET-MAD (160 atoms): 3,839 s on 16 vCPUs (AMD EPYC).", "anneals by molecular dynamics, and relaxations with a learned potential, and not DFT (128 atoms): 118 s on one shared H100.", "relaxations with a learned potential, and not DFT (128 atoms): 1 s on one shared H100.", "rev-vdW-DF2 relaxation of a slab in our DFT code, 4 runs (128 atoms): 188 to 213 s each on 16 vCPUs (AMD EPYC).", "rev-vdW-DF2 single point on a slab in our DFT code, with a search for lower electronic states, 4 runs (128 to 147 atoms): 131 to 1,048 s each on 16 vCPUs (AMD EPYC, Intel Xeon).", "a search for a fragment's poses with the learned potential PET-MAD (147 atoms): 3,809 s on 16 vCPUs (Intel Xeon).", "a search for a step's saddles with the learned potential PET-MAD (147 atoms): 2,697 s on 16 vCPUs (AMD EPYC).", "rev-vdW-DF2 search for a saddle and its ends in our DFT code, with the learned potential PET-MAD choosing the steps (147 atoms): 32,468 s on 16 vCPUs (Intel Xeon).", "r²SCAN+rVV10 single point on a slab in our DFT code, with a search for lower electronic states, 2 runs (128 to 147 atoms): 359 to 3,378 s each on 16 vCPUs (Intel Xeon).", "optB88-vdW single point on a slab in our DFT code, with a search for lower electronic states, 2 runs (128 to 147 atoms): 69 to 730 s each on 16 vCPUs (AMD EPYC, Intel Xeon).", "RPBE single point on a slab in our DFT code, with a search for lower electronic states, 2 runs (128 to 147 atoms): 69 to 577 s each on 16 vCPUs (AMD EPYC, Intel Xeon).", "rev-vdW-DF2 force constants of an adsorbate by finite differences in our DFT code, 4 runs (147 atoms): 2,358 to 5,308 s each on 16 vCPUs (AMD EPYC, Intel Xeon)."]}